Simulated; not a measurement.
{"material": "amorphous Al₃O₃N", "defect": "Ti in place of Al", "method": "These results are calculated by density functional theory, in the hybrid HSE06 unless a key names another functional. The film is modelled by 6 periodic cells, with no surface, which were chosen from 12 for a low energy and a wide gap. First the learned potential PET-MAD-S 1.6 quenched them from the melt at about 60 K/ps, with springs to keep hot anions from pairing. r²SCAN then aged each by keeping whichever of over 100 local disturbances lowered it, and r²SCAN+rVV10 relaxed it to zero stress. Plain r²SCAN then relaxed its atoms once more. Each site is a random Al atom of a cell. The film only relaxes about the defect, and isn't melted or annealed with it, so an impurity that was there during growth may be bonded otherwise. Our plane-wave PAW DFT code relaxed each charge at fixed volume and spin, first in r²SCAN (500 eV) from distorted starts and from the neighbouring charges' structures, and then in HSE06 (450 eV) from the best of those, at the k-point (¼, ¼, ¼), with Γ too for the band edges. Spin–orbit coupling and zero-point motion are left out. Charged cells have Kumagai and Oba's correction, and vertical levels that of Gake et al., both in our own code, with the film's dielectric constants from perturbation theory in r²SCAN, at Γ in one to three of its cells.", "known_error": "In our tests, mostly on vacancies, H and main-group guests in oxides and nitrides, a site's thermodynamic level in HSE06 moved by 0.05 eV in VASP at the same structures (root mean square), by 0.2 in a cell four times as large, and by 0.2 with 60% more starts, which moved a mean of six sites by 0.1. Most hardly moved, and a few by 1 eV or more. Those starts moved HSE06's vertical levels by 0.4 eV, and formation energies in both HSE06 and r²SCAN by 0.2, apart from two sites in Si₃N₄. Where we compared them, HSE06's gaps of such cells lay from about 1.5 eV under measured ones (SiO₂ and AlN) to about 1 over (Nb₂O₅), so whether a level near an edge is in a real film's gap isn't settled.", "check_against_measurements": "We found no measured level of an identified defect in an amorphous nitride. In HSE06, eleven vertical levels in amorphous oxides were 0.9 eV from measured absorption, photoemission and detrapping energies (root mean square), which misses our bar of 0.6, though an absorption also has the attraction that these leave out. The error in a change was 1.2 eV, against 2.1 for predicting none. HSE06's thermodynamic levels in two silicate glasses failed against redox potentials in melts: under 80% of pairs were in order, and changes were worse than predicting none. A melt compensates each charge and these cells don't, and the errors follow the defect's charge, by about 1 eV for each unit.", "definitions": "A level is the Fermi level at which two relaxed charges are equal in energy, whatever barrier lies between them. A vertical level keeps the atoms of its first charge, and has no attraction between electron and hole. Each method's edges are its own highest filled and lowest empty levels of the same cell with nothing added. They can be tail states, and they and the film's own traps can lie on the miscoordinated atoms that a fast quench leaves. U is the level at which a charge gains an electron less that at which it loses one. It is given only at sites where every carrier is on or beside the defect, and the spin on the Ti changes in both steps with no bond between anions made or broken, so its mean needn't be the difference of the mean levels. A carrier counts as spread if under about half of it lies in a sphere of 15 atoms' volume. So small a cell can't hold a shallow, hydrogen-like state. A state with no unpaired electron is spin-restricted. Each method has its own state of each charge, which is the lowest that it found, except that one with a spread carrier has to be 0.7 eV lower to count, and one with a carrier trapped elsewhere 0.5 eV. Charges that weren't tried can be lower, as the film itself can trap further carriers. A bond is any contact within 0.45 Å of the covalent radii's sum that no third atom bridges at over 80°. Formation energies have the Fermi level at the method's own valence edge, and exchange atoms with ω-Ti and fcc Al. They leave out what the glass itself gained, where undoing the defect shows a gain. If the Ti held all the change, its formal valence would be the charge plus 3. An atom's spin or share is that in its Voronoi cell.", "charges_tried": ["+1", "0", "−1"], "site": "3 of 6", "place_angstrom": [2.44, 7.37, 8.73], "bonds_of_the_Al_that_was_there_in_r2scan": "O at 1.74, N at 1.83, N at 1.84, O at 1.86 Å", "the_host_cells_atoms_by_number_of_bonds_in_r2scan": {"Al": {"4": 30, "5": 18}, "N": {"4": 16}, "O": {"2": 2, "3": 42, "4": 4}}, "structure_before_relaxing_made_from_the_r2scan_host": {"lattice_angstrom": [[10.847, -0.147, 0.051], [-0.147, 10.408, 0.004], [0.052, 0.003, 10.588]], "positions_angstrom": {"Al1": [5.86, 2.33, 2.82], "Al2": [1.14, 2.17, 2.41], "Al3": [4.69, 9.88, 2.21], "Al4": [3.04, 9.25, 5.79], "Al5": [9.18, 1.27, 5.56], "Al6": [9.52, 7.9, 7.76], "Al7": [4.68, 2.75, 0.03], "Al8": [5.92, 0.43, 5.23], "Al9": [10.06, 4.05, 5.0], "Al10": [2.42, 0.37, 0.4], "Al11": [1.99, 4.56, 0.81], "Al12": [1.47, 9.47, 2.86], "Al13": [9.42, 0.14, 8.49], "Al14": [7.47, 4.76, 3.58], "Al15": [8.58, 6.96, 5.3], "Al16": [4.9, 5.18, 2.05], "Al17": [6.89, 4.05, 8.96], "Al18": [5.64, 7.98, 4.81], "Al19": [6.34, 5.87, 6.72], "Al20": [0.89, 0.47, 5.05], "Al21": [10.2, 4.46, 2.13], "Al22": [5.68, 1.52, 8.08], "Al23": [4.37, 9.82, 9.83], "Al24": [8.96, 5.16, 7.71], "Al25": [10.89, 2.48, 7.29], "Al26": [6.15, 7.39, 1.9], "Al27": [7.28, 9.1, 10.59], "Al28": [8.81, 2.18, 2.23], "Al29": [2.03, 5.33, 3.52], "Al30": [9.88, 5.41, 10.22], "Al31": [7.65, 1.55, 0.05], "Al32": [7.11, 3.13, 5.82], "Al33": [10.86, 2.39, 10.4], "Al34": [1.05, 7.64, 5.66], "Al35": [4.49, 4.1, 4.77], "Al36": [3.51, 6.43, 6.39], "Al37": [8.67, 9.84, 3.88], "Al38": [9.2, 7.65, 2.17], "Al39": [1.35, 4.98, 6.85], "Al40": [6.47, 8.73, 7.71], "Al41": [3.14, 1.87, 6.47], "Al42": [3.14, 7.53, 0.86], "Al43": [1.42, 9.88, 8.01], "Al44": [0.61, 7.22, 1.1], "Al45": [10.03, 10.27, 1.04], "Al46": [3.24, 3.97, 8.44], "Al47": [5.34, 6.79, 9.55], "N48": [9.84, 6.17, 1.33], "N49": [2.04, 6.25, 1.81], "N50": [10.41, 4.31, 6.87], "N51": [2.11, 8.34, 7.2], "N52": [4.8, 6.65, 0.9], "N53": [2.94, 9.36, 1.62], "N54": [2.71, 5.7, 8.02], "N55": [0.28, 4.31, 0.18], "N56": [7.26, 4.31, 7.17], "N57": [1.93, 5.99, 5.39], "N58": [0.84, 1.2, 0.79], "N59": [6.37, 2.37, 9.6], "N60": [6.18, 3.52, 4.22], "N61": [-0.07, 8.85, 1.8], "N62": [8.71, -0.05, 10.26], "N63": [1.57, 9.09, 4.64], "O64": [4.05, 1.11, 0.27], "O65": [1.88, 3.29, 7.37], "O66": [5.08, 3.45, 1.61], "O67": [7.68, 0.53, 4.61], "O68": [6.18, 9.21, 5.92], "O69": [4.01, 10.74, 5.91], "O70": [8.46, 3.96, 2.39], "O71": [9.21, 0.36, 2.44], "O72": [1.53, 0.82, 3.41], "O73": [4.01, 7.81, 5.34], "O74": [1.78, 0.65, 6.67], "O75": [6.71, 6.66, 5.12], "O76": [5.5, 5.04, 9.3], "O77": [10.02, 6.49, 8.78], "O78": [7.69, 8.11, 1.38], "O79": [3.37, 2.87, 5.1], "O80": [7.11, 1.71, 1.76], "O81": [9.13, 1.43, 7.29], "O82": [5.59, 9.62, 0.63], "O83": [3.95, 8.03, 9.59], "O84": [6.5, 5.83, 2.6], "O85": [10.93, 1.62, 8.85], "O86": [5.53, 8.53, 3.12], "O87": [6.33, 1.68, 6.46], "O88": [3.89, 5.17, 3.5], "O89": [9.89, 10.2, 5.06], "O90": [8.23, 9.2, 7.74], "O91": [0.24, 4.96, 3.65], "O92": [4.14, 2.42, 7.94], "O93": [1.62, 7.53, 10.26], "O94": [5.42, 7.16, 7.59], "O95": [10.42, 2.67, 2.74], "O96": [10.18, 7.5, 6.08], "O97": [-0.25, 9.47, 8.3], "O98": [6.72, 7.94, 9.44], "O99": [3.24, 3.76, 10.23], "O100": [8.67, 2.87, 5.01], "O101": [8.14, 6.7, 7.09], "O102": [2.55, 10.19, 9.34], "O103": [8.51, 4.61, 9.43], "O104": [8.79, 5.36, 4.62], "O105": [0.13, 2.18, 5.47], "O106": [5.47, 10.18, 8.47], "O107": [4.74, 5.15, 6.16], "O108": [8.63, 8.07, 3.82], "O109": [5.2, 0.76, 3.4], "O110": [9.16, 2.33, 0.44], "O111": [2.15, 3.59, 2.28], "Ti112": [2.44, 7.37, 8.73]}}, "gap_in_hse06_ev": 4.9, "gap_in_r2scan_ev": 3.96, "levels": [{"charges": "+1/0", "above_valence_edge_in_hse06_ev": 3.29, "below_conduction_edge_in_hse06_ev": 1.61, "above_valence_edge_in_r2scan_ev": 2.84}, {"charges": "0/−1", "above_valence_edge_in_hse06_ev": 5.09, "below_conduction_edge_in_hse06_ev": -0.19, "above_valence_edge_in_r2scan_ev": 4.2, "notes_on_hse06": ["Here it lies above the conduction edge, so charge −1 is at best metastable."]}], "vertical_levels": [{"from_charge": "+1", "to_charge": "0", "above_valence_edge_in_hse06_ev": 4.58, "below_conduction_edge_in_hse06_ev": 0.32}, {"from_charge": "0", "to_charge": "+1", "above_valence_edge_in_hse06_ev": 2.06, "below_conduction_edge_in_hse06_ev": 2.84}, {"from_charge": "−1", "to_charge": "0", "above_valence_edge_in_hse06_ev": 3.47, "below_conduction_edge_in_hse06_ev": 1.43}], "u_by_charge_in_hse06_ev": {"0": 1.8}, "states_in_hse06": [{"charge": "+1", "unpaired_electrons": 0, "lowest_of_the_charges_tried_at_fermi_levels": "below 3.29 eV", "formation_energy_in_r2scan_ev": -1.63, "correction_included_in_hse06_ev": 0.3, "bonds_of_the_added_Ti": "O at 1.81, N at 1.86, N at 1.88, O at 1.97 Å", "unpaired_electrons_tried_in_either_method": [0], "starts": {"HSE06": 1, "r²SCAN": 7}, "largest_force_ev_per_angstrom": 0.029, "relaxed_positions_of_atoms_that_moved_over_0.15_angstrom": {"Al9": [10.05, 3.95, 4.86], "Al19": [6.23, 5.83, 6.84], "Al24": [8.9, 4.96, 7.47], "Al30": [10.01, 5.41, 10.13], "Al39": [1.34, 4.82, 6.67], "Al46": [3.15, 3.86, 8.42], "N50": [10.41, 4.21, 6.75], "N54": [2.53, 5.6, 8.03], "O76": [5.64, 5.18, 9.22], "O77": [10.54, 6.57, 8.75], "O93": [1.61, 7.66, 10.34], "O101": [8.3, 6.62, 7.18], "O103": [8.65, 4.7, 9.27], "Ti112": [1.62, 7.11, 8.62]}}, {"charge": "0", "unpaired_electrons": 1, "carriers": "on or beside the defect", "lowest_of_the_charges_tried_at_fermi_levels": "above 3.29 eV", "formation_energy_in_r2scan_ev": 1.22, "bonds_of_the_added_Ti": "O at 1.86, N at 1.93, N at 2.03, O at 2.19, O at 2.48 Å", "atoms_with_most_spin": [{"atom": "Ti112", "spin": 0.89}], "unpaired_electrons_tried_in_either_method": [1], "starts": {"HSE06": 2, "r²SCAN": 10}, "largest_force_ev_per_angstrom": 0.035, "relaxed_positions_of_atoms_that_moved_over_0.15_angstrom": {"Al24": [8.92, 4.98, 7.53], "Al39": [1.36, 4.85, 6.7], "Al46": [3.13, 3.85, 8.42], "N54": [2.6, 5.56, 7.97], "O76": [5.62, 5.14, 9.33], "O77": [10.48, 6.59, 8.83], "O93": [1.55, 7.83, 10.46], "O101": [8.31, 6.62, 7.18], "O103": [8.62, 4.7, 9.31], "Ti112": [1.79, 7.12, 8.76]}}, {"charge": "−1", "unpaired_electrons": 0, "carriers": "on or beside the defect", "formation_energy_in_r2scan_ev": 5.42, "correction_included_in_hse06_ev": 0.12, "bonds_of_the_added_Ti": "N at 1.86, N at 1.92, O at 1.93, O at 2.37, Al at 2.56 Å", "other_minima": [{"uncorrected_energy_over_this_in_hse06_ev": -0.37, "unpaired_electrons": 2, "carriers": "some trapped elsewhere in the film"}, {"uncorrected_energy_over_this_in_hse06_ev": 0.22, "unpaired_electrons": 0}], "unpaired_electrons_tried_in_either_method": [0, 2], "starts": {"HSE06": 3, "r²SCAN": 11}, "largest_force_ev_per_angstrom": 0.02, "relaxed_positions_of_atoms_that_moved_over_0.15_angstrom": {"Al24": [8.9, 5.0, 7.58], "Al39": [1.21, 5.1, 6.89], "Al41": [3.23, 1.76, 6.41], "N50": [10.32, 4.23, 6.77], "N54": [2.94, 5.69, 8.09], "O65": [1.77, 3.37, 7.42], "O76": [5.64, 5.14, 9.37], "O77": [10.22, 6.7, 8.95], "O83": [4.01, 8.17, 9.73], "Ti112": [1.7, 7.02, 8.51]}}]}